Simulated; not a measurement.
{"step": "SiH4* → SiH3* + H*", "covered_by": "Cl*, 8 in the cell, or 6.9 a nm²", "face": "NiSi(111)", "about": "Part of a network of reactions for the thermal atomic layer deposition of NiSi on itself. The slab was cut from the crystal at rev-vdW-DF2's lattice (a = 5.156, b = 3.364, c = 5.600 Å), and is 8.2 Å thick, with its lowest 57% of atoms held and Ni and Si outermost. In rev-vdW-DF2 it had the lowest surface energy, by only 1 to 3%, of 39 endings of 9 low-index faces that aren't polar, each in its smallest cell, at chemical potentials midway between those of the film's equilibria with its two neighbouring solids. In rev-vdW-DF2's tests of this slab with Cl, CO and an adatom, a finer k-mesh than the energies' moved an energy of adsorption by up to 0.01 eV (0.8%), a wider cell (where the site was the same) by 0.009 eV (0.7%), and more held layers by 0.03 eV (2.3%), where the percentages are of those energies' mean size.", "method": "Plane-wave PAW DFT in our DFT code. rev-vdW-DF2 made the structures and vibrations, from starts that learned potentials proposed, and r²SCAN+rVV10, optB88-vdW and RPBE are single points on those structures. optB88-vdW is close kin to rev-vdW-DF2, so their agreement shows little. RPBE has no dispersion, so it binds large fragments too weakly, to the slab and to each other. A star marks what is adsorbed. Energies are electronic, with no zero-point energy unless they say so. PET-MAD ran with D3 dispersion. The slab is Ni42Si48, with its lowest 51 atoms held, in a cell of 1.16 nm² by 25 Å, with a dipole correction. Its k-mesh is 2×2 shifted for structures and 3×3 shifted for energies, which are extrapolated from a Gaussian smearing of 0.2 eV. Each energy had a search for lower electronic states. rev-vdW-DF2's also tested for a magnet, and the other methods have spin only where it found one. In a bond or a structure the slab's atoms are marked (s) and the layer's (l), and z is from the slab's highest atom under the layer alone. Atoms count as bonded within 1.22 times the sum of their covalent radii plus 0.1 Å, and hollows of different stacking aren't told apart. Wavenumbers are with the slab held still, so by the reduced mass the stretch of a bond to one of its atoms is too low, by up to about half where that atom is much the lighter. The layer is held still too, so the stretch of a heavy atom's bond to one of its light atoms can be several times too low. The layer's copies are spectators, and whatever the equation names is added to them. Every structure has that same count, which stay whole on the slab but are arranged anew, and its energy is taken against the layer alone, as its own search arranged it, which needn't be the lowest way. What is added can squeeze the spectators into the rest of a small cell, which can cost more than on a wide face at this coverage. Only a metal atom that is added, bare or in a complex, may bond to spectators, and not if one of its ligands is their like. Any other bond to one counts as another species, and so as another step. Whether such a layer would form, or last at a process's temperature, isn't tested here. Each reactant and product is at its lowest found, in a cell of its own with the whole layer. But SiH4* was sought by landing the free molecule, so a lower form may lie behind a barrier. A path may pass through such a form, and the values still count from the given one.", "the_layer_alone_in_rev-vdW-DF2": {"copies_by_their_bonds": {"Cl to 1 Si": 6, "Cl to 1 Ni and 1 Si": 2}}, "search": "The learned potential PET-MAD began 18 scans and 40 guesses with the bonds half made, tried tops in 160 further arrangements of the spectators, and refined the lowest. DFT tried 2 of its lowest paths, and a lower one may exist. Moves between sites, of the spectators too, are taken to be faster than the step.", "known_errors": ["Against 15 barriers of small molecules on Ru, Rh, Ir and NiAl, derived from measurements (three are those of functionals that match molecular beams, one of them RPBE), the mean absolute error was 0.41 eV (46% of the mean size) in rev-vdW-DF2, 0.50 (55%) in r²SCAN+rVV10, 0.35 (39%) in optB88-vdW and 0.16 (18%) in RPBE. On average rev-vdW-DF2 put the 7 from the gas 0.56 eV (77%) too low, the 5 splittings on the surface 0.29 eV (31%) too low and the 3 recombinations 0.28 eV (22%) too high. In rev-vdW-DF2, 29 differences between them of over 0.2 eV (0.87 on average) were 58% off, and 86% had the right sign. So rev-vdW-DF2 missed our pass mark (0.2 eV and 25%, with differences under 50% off and 85% right in sign). RPBE met it. Trends between faces are barely tested. No measured case had a halogen, a precursor or a large ligand, or was on Mo or a silicide.", "That check is of clean faces. Among spectators only two values were checked, water's binding among O on Ru and CO's barrier to burning among O on Rh (with 0.44 of a layer, against the measured 0.5), and the mean absolute error was 0.18 eV (20% of the mean size) in rev-vdW-DF2, 0.33 (37%) in r²SCAN+rVV10, 0.18 (21%) in optB88-vdW and 0.27 (30%) in RPBE. These are too few for a pass.", "A lower arrangement may exist. A fragment that is no step's reactant has seldom had such a start.", "Of 161 random states and tops on covered faces, a search twice as long from another seed found one lower by over 0.1 eV for 29 (18%), by 1.12 eV at most, and only a higher one for 25. It found one for 1 of the 2 that had none.", "In 14 random cases with no spin in the narrower cells, VASP's r²SCAN+rVV10 gave the saddles' heights over their two ends within 0.008 eV of this program's on average (1.0% of their mean size), and 0.04 eV at worst."], "outcome": "The top is a saddle that was converged on DFT's forces, with a negative curvature along its mode. DFT relaxations from its two sides gave the structures before and after it. Those could stop at 0.05 eV/Å, so either may be a shelf and no true minimum.", "top_above_the_reactants_eV": {"covered": {"rev-vdW-DF2": 0.38, "r²SCAN+rVV10": 0.38, "optB88-vdW": 0.49, "RPBE": 0.43, "range": "0.11 eV, 26% of their mean size (0.11 eV without RPBE)"}, "clean": {"rev-vdW-DF2": 0.2, "r²SCAN+rVV10": 0.15, "optB88-vdW": 0.25, "RPBE": 0.25}}, "top_above_the_free_molecule_eV": {"covered": {"rev-vdW-DF2": 0.09, "r²SCAN+rVV10": 0.02, "optB88-vdW": 0.19, "RPBE": 0.96, "range": "0.94 eV, 298% of their mean size (0.17 eV without RPBE)", "signs": "too near zero to tell"}, "clean": {"rev-vdW-DF2": -0.07, "r²SCAN+rVV10": -0.13, "optB88-vdW": -0.06, "RPBE": 0.38}}, "top_above_the_products_eV": {"covered": {"rev-vdW-DF2": 0.53, "r²SCAN+rVV10": 0.7, "optB88-vdW": 0.55, "RPBE": 0.53, "range": "0.17 eV, 29% of their mean size (0.17 eV without RPBE)"}, "clean": {"rev-vdW-DF2": 1.41, "r²SCAN+rVV10": 1.59, "optB88-vdW": 1.44, "RPBE": 1.44}}, "reaction_energy_eV": {"covered": {"rev-vdW-DF2": -0.14, "r²SCAN+rVV10": -0.32, "optB88-vdW": -0.06, "RPBE": -0.1, "range": "0.26 eV, 168% of their mean size (0.26 eV without RPBE)", "signs": "agree"}, "clean": {"rev-vdW-DF2": -1.21, "r²SCAN+rVV10": -1.43, "optB88-vdW": -1.19, "RPBE": -1.19}}, "rise_of_the_top_from_the_clean_face_eV": {"rev-vdW-DF2": 0.17, "r²SCAN+rVV10": 0.15, "optB88-vdW": 0.25, "RPBE": 0.57, "range": "0.42 eV, 147% of their mean size (0.10 eV without RPBE)", "signs": "agree"}, "rates": {"about": "By transition-state theory, at kT/h over the highest in free energy of the top and the two sides, with no tunnelling, diffusion or count of equivalent paths. Where two fragments meet, a constant is per site, and is to be multiplied by both coverages. The adsorbate's atoms vibrate harmonically on a rigid slab, with imaginary modes and those under 50 cm⁻¹ raised to that, which understates the entropy of what is loosely bound. They leave out the layer's own vibrations and the entropy of its arrangements.", "°C": [200, 300, 400], "forward": {"rev-vdW-DF2_zero_point_change_to_the_top_eV": -0.07, "rev-vdW-DF2_prefactor_over_the_top_at_300_°C_per_s": "2.5e+12", "log10_rate_constant_per_s": {"rev-vdW-DF2": [9.0, 9.6, 10.1], "r²SCAN+rVV10": [9.1, 9.7, 10.1], "optB88-vdW": [7.9, 8.7, 9.3], "RPBE": [8.5, 9.2, 9.7], "range": [1.2, 1.0, 0.8], "range_without_RPBE": [1.2, 1.0, 0.8]}}, "backward": {"rev-vdW-DF2_zero_point_change_to_the_top_eV": -0.06, "rev-vdW-DF2_prefactor_over_the_top_at_300_°C_per_s": "1.1e+13", "log10_rate_constant_per_s": {"rev-vdW-DF2": [8.0, 8.9, 9.6], "r²SCAN+rVV10": [6.1, 7.4, 8.3], "optB88-vdW": [7.7, 8.7, 9.4], "RPBE": [7.9, 8.9, 9.5], "range": [1.9, 1.5, 1.3], "range_without_RPBE": [1.9, 1.5, 1.3]}}, "from_the_gas": {"about": "Of an ideal gas that is trapped at every collision, and then either leaves or takes this step, on 15 sites a nm². It assumes a free way to where the path begins, which may be a ready hole in the layer, so the real chance may be orders of magnitude lower.", "collisions_per_site_and_s_at_10_Pa": [14000.0, 13000.0, 12000.0], "log10_chance_per_collision_if_the_way_in_is_free": {"rev-vdW-DF2": [-4.0, -3.7, -3.5], "r²SCAN+rVV10": [-3.2, -3.1, -2.9], "optB88-vdW": [-5.1, -4.6, -4.2], "RPBE": [-13.2, -11.3, -10.0], "range": [10.0, 8.2, 7.1], "range_without_RPBE": [1.9, 1.5, 1.3]}}}, "in_rev-vdW-DF2": {"apart": {"SiH4*": "Si to 1 Ni; H to 1 Ni", "H*": "H to 1 Si", "SiH3*": "Si to 1 Ni and 1 Si; H to 1 Ni"}, "along_the_path": {"before": {"eV_against_the_top_on_the_structures_mesh": -0.37, "parting_Si1–H3_Å": 1.56, "bonded": "Si to 1 Ni; H to 1 Ni"}, "top": {"eV_against_the_top_on_the_structures_mesh": 0.0, "parting_Si1–H3_Å": 2.22, "bonded": "Si to 1 Ni; H to 1 Ni and 1 Si"}, "after": {"eV_against_the_top_on_the_structures_mesh": -0.04, "parting_Si1–H3_Å": 2.52, "bonded": "Si to 1 Ni; H to 2 Ni and 1 Si"}}, "at_the_top": {"bonds_to_the_slab_Å": {"Si1–Ni(s)": [2.35], "H3–Ni(s)": [1.53], "H3–Si(s)": [1.87]}, "own_bonds_Å": {"Si1–H2": 1.49, "Si1–H4": 1.5, "Si1–H5": 1.5}, "bader_charge_e": 0.03, "bader_charges_e": {"Si1": 2.15, "H2": -0.61, "H3": -0.24, "H4": -0.64, "H5": -0.63}, "work_function_eV": {"the_layer_alone": 5.57, "with_it": 5.42}, "wavenumbers_cm-1": "447i 104 138 244 298 471 503 702 842 894 911 1729 2127 2144 2164", "to_the_nearest_spectators_Å": ["H3–Cl(l) 2.55", "H4–Cl(l) 2.69", "H5–Cl(l) 2.88"], "structure_Å": "Si1 0.00 0.00 1.97; H2 -1.05 -0.14 3.02; H3 -1.63 -0.97 0.82; H4 0.89 -1.20 2.06; H5 0.85 1.21 2.22; Ni(s) -0.96 -0.01 -0.17; Si(s) -3.24 -0.76 -0.09; Cl(l) -3.91 -0.70 1.92; Cl(l) 1.67 -3.77 1.84; Cl(l) 3.45 2.42 1.99"}}, "notes": ["SiH4* is bound differently on the clean face (no bond to the slab), so the two faces' values are of unlike states.", "On the clean face, the saddle's mode hardly changes the reacting Si–H distance, so it's mainly another motion, such as a turn, a slide or an approach to the slab.", "The two faces' tops are bound in unlike ways, so their difference includes a change of path.", "In RPBE the reactant lies above the free molecule at this structure, so barriers and rates from that state mean little there."], "doubts": ["The barrier to getting through the layer from the gas has no estimate here, and may be what limits this step."], "run_times": ["a search for a fragment's layers with the learned potential PET-MAD (106 atoms): 2,197 s on 16 vCPUs (AMD EPYC).", "anneals by molecular dynamics, and relaxations with a learned potential, and not DFT (98 atoms): 112 s on one shared H100.", "relaxations with a learned potential, and not DFT (98 atoms): 1 s on one shared H100.", "rev-vdW-DF2 relaxation of a slab in our DFT code, 5 runs (98 atoms): 70 to 136 s each on 16 vCPUs (AMD EPYC, Intel Xeon).", "rev-vdW-DF2 single point on a slab in our DFT code, with a search for lower electronic states, 3 runs (98 to 103 atoms): 60 to 374 s each on 16 vCPUs (AMD EPYC, Intel Xeon).", "a search for a fragment's poses with the learned potential PET-MAD (95 atoms): 354 s on 16 vCPUs (AMD EPYC).", "a search for a step's saddles with the learned potential PET-MAD, 2 runs (95 to 103 atoms): 1,756 to 3,659 s each on 16 vCPUs (Intel Xeon).", "a search for a fragment's poses among spectators with the learned potential PET-MAD (103 atoms): 374 s on 16 vCPUs (AMD EPYC).", "rev-vdW-DF2 search for a saddle and its ends in our DFT code, with the learned potential PET-MAD choosing the steps (103 atoms): 1,865 s on 16 vCPUs (Intel Xeon).", "r²SCAN+rVV10 single point on a slab in our DFT code, with a search for lower electronic states, 2 runs (98 to 103 atoms): 278 to 578 s each on 16 vCPUs (AMD EPYC, Intel Xeon).", "optB88-vdW single point on a slab in our DFT code, with a search for lower electronic states, 2 runs (98 to 103 atoms): 86 to 245 s each on 16 vCPUs (AMD EPYC, Intel Xeon).", "RPBE single point on a slab in our DFT code, with a search for lower electronic states, 2 runs (98 to 103 atoms): 49 to 53 s each on 16 vCPUs (AMD EPYC, Intel Xeon).", "rev-vdW-DF2 force constants of an adsorbate by finite differences in our DFT code (103 atoms): 738 s on 16 vCPUs (Intel Xeon)."]}